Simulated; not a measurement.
{"formula": "NdBi2O4I", "space_group": "P4/mmm", "property": "point defect", "of": {"defect": "O vacancy"}, "method": {"name": "DD-RSH-CAM supercell at one k-point, with the atoms held where r²SCAN left them after a search in PBEsol, and corrected for its size", "program": "VASP 6.6.1, with our DFT code for the band gap and the permittivities, and pydefect 0.10.1 for the correction", "known_error": "Seven anion vacancies' levels were 0.2 eV from measured ones on average."}, "notes": ["Charges from +2 to 0 were calculated, in a supercell of 64 atoms whose images lie 11.3 Å apart. There, at one mean-value k-point, away from Γ, VASP relaxed six defect structures with PBEsol, and then, with r²SCAN, the best at each charge that the defect held. A relaxation stops, often at its first step in the second functional, once it is predicted to gain under 4 meV more in the first or 8 meV in the second, and that gain is counted. One that runs out of steps may have up to 50 meV left. The size correction (after Kumagai and Oba) uses a static permittivity of 17 to 37 by axis.", "VASP then ran DD-RSH-CAM on four of the defect's structures and on the perfect cell, with the atoms held. Those are the states that were stable in r²SCAN or might become so, and the hybrid hasn't tested any other charge. The valence-band top is the perfect cell's highest level, moved by r²SCAN's step from its k-point to the true top, and the gap of 2.5 eV is DD-RSH-CAM's by our DFT code. These values leave out spin–orbit coupling, which narrows the ground state's gap by 0.34 eV. The 4f electrons of Nd are held in the core, so any band edge, level or trapping that they would bring is left out. DD-RSH-CAM's share of exact exchange falls from 100% at short range to 16% at long range, which is the inverse of the crystal's electronic permittivity, and is half way between at 0.4 Å.", "In our tests on nine oxides of Zn, Cd or main-group metals, DD-RSH-CAM's gap was always wider than the measured one, by 0.7 eV on average. So this gap may be too wide, and levels may lie nearer one edge or both than is given.", "The remaining notes are on the crystal's structure and ground state.", "Nd is calculated as trivalent, with its 4f electrons held in the core, so their moment and levels are left out. Its PAW file is pslibrary's, regenerated with an added f projector that was set by agreement with VASP.", "The gap in r²SCAN is typically 20 to 30% too narrow, by our tests.", "With spin–orbit coupling a gap in r²SCAN is usually too narrow, so it needn't be nearer the real one than the gap without.", "The ground state's values with spin–orbit coupling are our DFT code's without it, plus the changes that VASP finds in r²SCAN, since our DFT code can't add it with our PAW files that hold 4f electrons in the core."], "caution": "Some of these results are doubtful; see the notes after them.", "structure": {"cell": {"a": 3.978, "c": 9.744}, "sites": [["Nd", "1a", 0, 0, 0], ["Bi", "2h", 0.5, 0.5, 0.2587], ["O", "4i", 0, 0.5, 0.1499], ["I", "1b", 0, 0, 0.5]], "relaxed_in": "r²SCAN", "starting_structure": "a measured one from the Crystallography Open Database"}, "values": {"host_band_gap_eV": 2.45, "stable_charges": null, "transition_levels": [{"charges": "+2/0", "above_valence_band_eV": null, "below_conduction_band_eV": null}]}, "ground_state": {"method": "r²SCAN", "program": "our DFT code", "energy_above_hull_meV_per_atom": 0, "magnetic_order_without_4f_moments": "none"}, "notes_on_the_results": {"notes": ["A carrier that is widely spread in r²SCAN isn't shown to be localised in the hybrid. In so small a cell its exchange with itself and the size correction then make its level too deep, so that isn't settled.", "As the Fermi level rises through the gap, the defect's charge seems to go from +2 to 0. (+2/0) isn't settled, and came out 2.24 eV above the valence-band top and 0.21 eV below the conduction-band bottom. It takes more than one electron at once, but there the charge +1 lies 0.03 eV higher, so near that a negative U isn't shown. No negative state was found to be stable in the gap.", "Counting from the valence-band top, the study from r²SCAN's energies, in HSE06's gap of 2.0 eV, has (+2/+1) at 1.81 eV; (+1/0) not settled. That puts (+2/+1) 0.24 eV below HSE06's conduction-band bottom. That study's energy at a charge of +1 isn't plain r²SCAN's, whose self-interaction tends to spread a carrier. The trapped electron's energy is taken from its orbital, as calculated in the same structure without that carrier. Not all of that study's levels are settled.", "At a charge of +2, its 2 nearest Bi (at first 2.25 Å away) move about 0.35 Å outwards, and its 2 nearest Nd (at first 2.47 Å away) move about 0.15 Å outwards. At a charge of 0, its 2 nearest Bi (at first 2.25 Å away) move about 0.15 Å inwards, and its 2 nearest Nd (at first 2.47 Å away) move about 0.1 Å outwards.", "No run was made at a negative charge, since the search stops where PBEsol shows no level of the defect's own for more electrons, so such a state isn't ruled out.", "The remaining notes are on the crystal's structure and ground state.", "The ground state's band edges weren't searched for again with spin–orbit coupling, so its gap with that may be too wide."]}, "run_times": {"this_property": ["Our DFT code, r²SCAN DFPT permittivity and Born charges with their ground state (8 atoms, 100 k-points, 400-point k-mesh for the field's response in a reduced basis, 864-point k-mesh for the sum of the electric susceptibility): 2.2 min on 4 vCPUs (AMD EPYC).", "Our DFT code, RPA@r²SCAN dielectric matrix at one q-point with its ground state (8 atoms, 4 k-points, 643 empty bands, 150 eV screening cutoff): 15 s on 16 vCPUs (Intel Xeon).", "Our DFT code, DD-RSH-CAM single point (8 atoms, 64 k-points): 24 s on 16 vCPUs (Intel Xeon).", "Our DFT code, DD-RSH-CAM's screened stand-in single point with band energies (8 atoms, 64 k-points, bands at 1 k-point): 41 s on 16 vCPUs (Intel Xeon).", "Our DFT code, r²SCAN single point, 2 runs (8 atoms): 6 s (64 k-points) and 10 s (256 k-points) on 4 vCPUs (Intel Xeon).", "Our DFT code, HSE06 single point with band energies (8 atoms, 64 k-points, bands at 1 k-point): 30 s on 16 vCPUs (Intel Xeon).", "Our DFT code, r²SCAN single point with band energies (8 atoms, 150 k-points, bands at 4 k-points): 7 s on 4 vCPUs (Intel Xeon).", "Our DFT code, r²SCAN DFPT Γ-point phonons, permittivity and Born charges with their ground state (8 atoms, 100 k-points, 400-point k-mesh for the field's response in a reduced basis, 864-point k-mesh for the sum of the electric susceptibility): 2.0 min on 16 vCPUs (AMD EPYC).", "pydefect, finite-size charge corrections, 12 runs: 1 to 5 s each on 4 vCPUs (AMD EPYC), summing to 31 s.", "Its runs, timed or not, include those on the perfect crystal, and the semilocal search for the defect's structures."]}}